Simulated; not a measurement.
{"formula": "NaTlCdCl6", "space_group": "P-31c", "property": "electric field gradients and quadrupole couplings", "method": {"name": "r²SCAN+rVV10", "program": "dft", "known_error": "In our tests on 74 crystals, 83 quadrupole couplings of various elements lay typically 10% from the measured ones, and within 25% four times in five, though small ones can be far off."}, "notes": ["The gradients are for atoms at rest. Vzz is the tensor's principal value of largest size. A coupling is the size of eQVzz/h, for the isotope's tabulated quadrupole moment Q (Stone, IAEA, INDC(NDS)-0833, 2021).", "Spin–orbit coupling is left out, which can move the gradients at and beside Tl. In our tests it moved some heavy elements' by next to nothing, and Bi's in Bi₂Se₃ by over half.", "We haven't compared a gradient at Tl with measurement, so the known error doesn't cover it.", "The remaining notes are on the crystal's structure and ground state.", "The gap of a halide in r²SCAN+rVV10 is typically 25 to 35% too narrow, by our tests."], "caution": "Some of these results are doubtful; see the notes after them.", "values": {"sites": {"Na": {"Vzz_1e21_V_per_m2": -0.036, "asymmetry": 0.0, "isotope": "23Na", "quadrupole_coupling_size_MHz": 0.092, "highest_NQR_line_MHz": 0.046}, "Tl": {"Vzz_1e21_V_per_m2": 1.48, "asymmetry": 0.0}, "Cd": {"Vzz_1e21_V_per_m2": 0.79, "asymmetry": 0.0}, "Cl": {"Vzz_1e21_V_per_m2": -11.8, "asymmetry": 0.85, "Vzz_axis": "at 88° to its shortest bond (to Tl)", "isotope": "35Cl", "quadrupole_coupling_size_MHz": 23.4, "highest_NQR_line_MHz": 13.0}}}, "structure": {"cell": {"a": 6.64, "c": 12.101}, "sites": [["Na", "2b", 0, 0, 0], ["Tl", "2c", "1/3", "2/3", 0.25], ["Cd", "2d", "2/3", "1/3", 0.25], ["Cl", "12i", 0.0025, 0.3528, 0.1278]], "relaxed_in": "r²SCAN+rVV10", "starting_structure": "a calculated one from the Alexandria database"}, "ground_state": {"method": "r²SCAN+rVV10", "program": "dft", "energy_above_hull_meV_per_atom": 0, "magnetic_order": "none"}, "notes_on_the_results": {"notes": ["By Löwdin's projections, Cl's p orbital along the axis of Vzz holds 1.96 electrons, and the two across it 1.78 each on average. These counts move charge from anions to cations, so they compare only between sites with like neighbours, and to about 0.03 electron. In our tests an imbalance of under 0.2 electron followed the gradient poorly.", "Where the asymmetry is near 1, Vzz's sign and axis say little."]}, "run_times": {"this_property": ["r²SCAN+rVV10 single point with electric field gradients (18 atoms, 108 k-points): 9 s on 16 vCPUs (Intel Xeon).", "r²SCAN+rVV10 single point (18 atoms, 108 k-points): 17 s on 16 vCPUs (Intel Xeon).", "Together these used 6.9 vCPU-minutes."]}}